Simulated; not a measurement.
{"series": "Permittivity and gap: rutile TiO₂ with 1 Al for Ti and 1 interstitial H in 8 formula units, in the lowest arrangement found, as a (001) film under biaxial strain", "what_changes": "the strain", "about": "These values are gathered from the members' own records, and the series may have further members that aren't given here. A pair of members is compared in the methods that have both. The methods disagree on it if two put it in opposite orders, each by more than any stated margin, and it's otherwise too close to tell if one is within that margin. Signs are counted likewise. A percentage is null where the mean size is within the margin. Agreement between methods doesn't show that they're right.", "quantities": [{"quantity": "1000 over the static permittivity normal to the film", "methods_and_checks": ["DFT in VASP at 0 K, in small ordered cells, from structures that the learned potential PET-MAD proposed. Each functional has its own relaxations. A ferroelectric cell's permittivity is that of one frozen domain. So a dopant or strain that makes it more polar can lower it here, and yet raise it at room temperature, by bringing the Curie point nearer. No such permittivity has a check against measurements. Of the checks against measurements that bear on such cells, r²SCAN+rVV10 passed 1 and missed 4, as the members' records say. It missed the check of changes with doping and alloying. A doped cell is one arrangement in one shape of cell, either of which can decide the sign of a change. Undoped rutile TiO₂ is much too soft here. Its permittivity in r²SCAN+rVV10 is about 270 along a and 440 along c, against a measured 90 and 167 at room temperature, and 115 and 251 at 4 K (Samara and Peercy). So it probably turns polar too readily with strain or dopants. In PBEsol even the stress-free crystal distorts, by its vibration at (½, ½, ¼), which the real one doesn't."], "members": [{"member": "−2%", "note": "By formal charges, its ions' shifts give a polarisation in µC/cm² of 8.9 in r²SCAN+rVV10, 9.4 in PBEsol and 7.4 in the LDA.", "r²SCAN+rVV10": 9.5, "PBEsol": 7.2, "LDA": 9.9}, {"member": "0%", "note": "By formal charges, its ions' shifts give a polarisation in µC/cm² of 10.6 in r²SCAN+rVV10, 11.9 in PBEsol and 8.9 in the LDA.", "r²SCAN+rVV10": 8.0, "PBEsol": 5.6, "LDA": 8.1}, {"member": "+2%", "note": "By formal charges, its ions' shifts give a polarisation in µC/cm² of 13.6 in r²SCAN+rVV10, 15.6 in PBEsol and 12.1 in the LDA. Its own record lists a doubt.", "r²SCAN+rVV10": 6.9, "PBEsol": 5.5, "LDA": 6.5}], "agreement": {"margin": 0.3, "all methods": {"on_each_member's_sign": {"agree": 3, "disagree": 0}, "on_each_pair's_order": {"agree": 2, "disagree": 0, "too_close_to_tell": 1}}, "PBEsol against r²SCAN+rVV10": {"on_each_member's_sign": {"agree": 3, "disagree": 0}, "on_each_pair's_order": {"agree": 2, "disagree": 0, "too_close_to_tell": 1}, "mean_difference": -2.03, "mean_absolute_difference_as_percent_of_the_mean_size": 25.0, "mean_absolute_difference_in_changes_between_members_as_percent_of_their_mean_size": 38.5}, "LDA against r²SCAN+rVV10": {"on_each_member's_sign": {"agree": 3, "disagree": 0}, "on_each_pair's_order": {"agree": 3, "disagree": 0}, "mean_difference": 0.0333, "mean_absolute_difference_as_percent_of_the_mean_size": 3.7, "mean_absolute_difference_in_changes_between_members_as_percent_of_their_mean_size": 30.8}}}, {"quantity": "1000 over the mean static permittivity", "methods_and_checks": ["DFT in VASP at 0 K, in small ordered cells, from structures that the learned potential PET-MAD proposed. Each functional has its own relaxations. A ferroelectric cell's permittivity is that of one frozen domain. So a dopant or strain that makes it more polar can lower it here, and yet raise it at room temperature, by bringing the Curie point nearer. No such permittivity has a check against measurements. Of the checks against measurements that bear on such cells, r²SCAN+rVV10 passed 1 and missed 4, as the members' records say. It missed the check of changes with doping and alloying. A doped cell is one arrangement in one shape of cell, either of which can decide the sign of a change. Undoped rutile TiO₂ is much too soft here. Its permittivity in r²SCAN+rVV10 is about 270 along a and 440 along c, against a measured 90 and 167 at room temperature, and 115 and 251 at 4 K (Samara and Peercy). So it probably turns polar too readily with strain or dopants. In PBEsol even the stress-free crystal distorts, by its vibration at (½, ½, ¼), which the real one doesn't."], "members": [{"member": "−2%", "note": "By formal charges, its ions' shifts give a polarisation in µC/cm² of 8.9 in r²SCAN+rVV10, 9.4 in PBEsol and 7.4 in the LDA.", "r²SCAN+rVV10": 10.2, "PBEsol": 7.1, "LDA": 11.1}, {"member": "0%", "note": "By formal charges, its ions' shifts give a polarisation in µC/cm² of 10.6 in r²SCAN+rVV10, 11.9 in PBEsol and 8.9 in the LDA.", "r²SCAN+rVV10": 10.3, "PBEsol": 8.3, "LDA": 8.5}, {"member": "+2%", "note": "By formal charges, its ions' shifts give a polarisation in µC/cm² of 13.6 in r²SCAN+rVV10, 15.6 in PBEsol and 12.1 in the LDA. Its own record lists a doubt.", "r²SCAN+rVV10": 9.5, "PBEsol": 9.3, "LDA": 9.2}], "agreement": {"margin": 0.3, "all methods": {"on_each_member's_sign": {"agree": 3, "disagree": 0}, "on_each_pair's_order": {"agree": 0, "disagree": 3}}, "PBEsol against r²SCAN+rVV10": {"on_each_member's_sign": {"agree": 3, "disagree": 0}, "on_each_pair's_order": {"agree": 0, "disagree": 2, "too_close_to_tell": 1}, "mean_difference": -1.77, "mean_absolute_difference_as_percent_of_the_mean_size": 17.7, "mean_absolute_difference_in_changes_between_members_as_percent_of_their_mean_size": 362.5}, "LDA against r²SCAN+rVV10": {"on_each_member's_sign": {"agree": 3, "disagree": 0}, "on_each_pair's_order": {"agree": 1, "disagree": 1, "too_close_to_tell": 1}, "mean_difference": -0.4, "mean_absolute_difference_as_percent_of_the_mean_size": 10.0, "mean_absolute_difference_in_changes_between_members_as_percent_of_their_mean_size": 337.5}}}, {"quantity": "the permittivity between fields of ±1 MV/cm normal to the film", "methods_and_checks": ["DFT in VASP at 0 K, in small ordered cells, from structures that the learned potential PET-MAD proposed. Each functional has its own relaxations. Of the checks against measurements that bear on such cells, r²SCAN+rVV10 passed none and missed 1, as the members' records say. A doped cell is one arrangement in one shape of cell, either of which can decide the sign of a change."], "members": [{"member": "−2%", "r²SCAN+rVV10": 102.0, "PBEsol": 129.0, "LDA": 98.6}, {"member": "0%", "r²SCAN+rVV10": 118.0, "PBEsol": 153.0, "LDA": 116.0}, {"member": "+2%", "note": "Its own record lists a doubt.", "r²SCAN+rVV10": 134.0, "PBEsol": 164.0, "LDA": 140.0}], "agreement": {"margin": 4.0, "all methods": {"on_each_member's_sign": {"agree": 3, "disagree": 0}, "on_each_pair's_order": {"agree": 3, "disagree": 0}}, "PBEsol against r²SCAN+rVV10": {"on_each_member's_sign": {"agree": 3, "disagree": 0}, "on_each_pair's_order": {"agree": 3, "disagree": 0}, "mean_difference": 30.7, "mean_absolute_difference_as_percent_of_the_mean_size": 26.0, "mean_absolute_difference_in_changes_between_members_as_percent_of_their_mean_size": 25.0}, "LDA against r²SCAN+rVV10": {"on_each_member's_sign": {"agree": 3, "disagree": 0}, "on_each_pair's_order": {"agree": 3, "disagree": 0}, "mean_difference": 0.2, "mean_absolute_difference_as_percent_of_the_mean_size": 3.2, "mean_absolute_difference_in_changes_between_members_as_percent_of_their_mean_size": 29.4}}}, {"quantity": "the gap, in eV", "methods_and_checks": ["DFT in VASP at 0 K, in small ordered cells, from structures that the learned potential PET-MAD proposed. Each functional has its own relaxations, but for the hybrids and any G₀W₀, which are on the r²SCAN+rVV10 structures. Of the checks against measurements that bear on such cells, HSE06 passed 1 and missed none, as the members' records say. A doped cell is one arrangement in one shape of cell, either of which can decide the sign of a change."], "members": [{"member": "−2%", "r²SCAN+rVV10": 2.56, "PBEsol": 2.18, "LDA": 2.22, "HSE06": 3.76, "dielectric-dependent hybrid": 3.5}, {"member": "0%", "r²SCAN+rVV10": 2.51, "PBEsol": 2.15, "LDA": 2.15, "HSE06": 3.72, "dielectric-dependent hybrid": 3.49}, {"member": "+2%", "note": "Its own record lists a doubt.", "r²SCAN+rVV10": 2.54, "PBEsol": 2.2, "LDA": 2.15, "HSE06": 3.74, "dielectric-dependent hybrid": 3.57}], "agreement": {"margin": 0.02, "all methods": {"on_each_member's_sign": {"agree": 3, "disagree": 0}, "on_each_pair's_order": {"agree": 0, "disagree": 1, "too_close_to_tell": 2}}, "PBEsol against r²SCAN+rVV10": {"on_each_member's_sign": {"agree": 3, "disagree": 0}, "on_each_pair's_order": {"agree": 2, "disagree": 0, "too_close_to_tell": 1}, "mean_difference": -0.36, "mean_absolute_difference_as_percent_of_the_mean_size": 14.2, "mean_absolute_difference_in_changes_between_members_as_percent_of_their_mean_size": 80.0}, "LDA against r²SCAN+rVV10": {"on_each_member's_sign": {"agree": 3, "disagree": 0}, "on_each_pair's_order": {"agree": 1, "disagree": 0, "too_close_to_tell": 2}, "mean_difference": -0.363, "mean_absolute_difference_as_percent_of_the_mean_size": 14.3, "mean_absolute_difference_in_changes_between_members_as_percent_of_their_mean_size": 100.0}, "HSE06 against r²SCAN+rVV10": {"on_each_member's_sign": {"agree": 3, "disagree": 0}, "on_each_pair's_order": {"agree": 1, "disagree": 0, "too_close_to_tell": 2}, "mean_difference": 1.2, "mean_absolute_difference_as_percent_of_the_mean_size": 47.4, "mean_absolute_difference_in_changes_between_members_as_percent_of_their_mean_size": 20.0}, "dielectric-dependent hybrid against r²SCAN+rVV10": {"on_each_member's_sign": {"agree": 3, "disagree": 0}, "on_each_pair's_order": {"agree": 1, "disagree": 0, "too_close_to_tell": 2}, "mean_difference": 0.983, "mean_absolute_difference_as_percent_of_the_mean_size": 38.8, "mean_absolute_difference_in_changes_between_members_as_percent_of_their_mean_size": 180.0}}}]}